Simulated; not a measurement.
{"formula": "Pd5Pt3", "space_group": "R-3m", "property": "band gap", "method": {"name": "HSE06, without phonons or spin–orbit coupling", "program": "dft", "known_error": "In our tests HSE06 closed several narrow gaps, of up to 0.3 eV, and an optical one of 0.75 eV. A zero can also be false where the real crystal has a lower symmetry."}, "caution": "The crystal's structure or ground state is in some doubt; see the notes after the results.", "structure": {"cell": {"a": 5.535, "c": 13.616}, "sites": [["Pd", "3a", 0, 0, 0], ["Pd", "3b", 0, 0, 0.5], ["Pd", "9d", 0.5, 0, 0.5], ["Pt", "9e", 0.5, 0, 0]], "relaxed_in": "r²SCAN", "starting_structure": "a calculated one from the Alexandria database"}, "values": {"band_gap_eV": 0.0}, "ground_state": {"method": "r²SCAN", "program": "dft", "energy_above_hull_meV_per_atom": 0, "band_gap_eV": 0.0, "band_gap_with_spin_orbit_eV": 0.0, "magnetic_order": "ferromagnetic", "kind_of_order_is_decided_in_this_method": false}, "notes_on_the_results": {"notes": ["Neither spin has a gap at the Fermi level in HSE06.", "The remaining notes are on the crystal's structure and ground state.", "The magnetic order is undecided, since the lowest states are too close to rank with confidence. DFT often gives a metal weak moments that the real one lacks, so this one's may not be real.", "Spin–orbit coupling takes the ground state's largest spin moment from 0.38 to 0.23 μB."]}, "run_times": {"this_property": ["HSE06 single point with band energies (8 atoms, 5×5×5 k-mesh, bands at 6 k-points, spin-polarised): 5.1 min on 16 vCPUs (AMD EPYC)."]}}